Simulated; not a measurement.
{"formula": "Ti2IrPt5", "space_group": "Pbam", "property": "Mössbauer parameters", "of": {"nucleus": "193Ir"}, "method": {"name": "r²SCAN", "program": "dft", "known_error": "These runs use's own PAW data, which differ from the ground state's."}, "notes": ["Spin–orbit coupling is left out, which can move the gradients at and beside Ir and Pt. In our tests it moved some heavy elements' by next to nothing, and Bi's in Bi₂Se₃ by over half."], "values": {"sites": {"Ir": {"isomer_shift_mm_per_s": 0.08, "quadrupole_splitting_mm_per_s": -0.84, "Vzz_1e21_V_per_m2": -5.45, "asymmetry": 0.18, "Vzz_axis": "at 90° to its shortest bond (to Ti)"}}}, "structure": {"cell": {"a": 5.536, "b": 11.078, "c": 3.889}, "sites": [["Ti", "4g", 0.2411, 0.1217, 0], ["Ir", "2b", 0, 0, 0.5], ["Pt", "2d", 0, 0.5, 0.5], ["Pt", "4g", 0.2485, 0.8763, 0], ["Pt", "4h", 0.0019, 0.7507, 0.5]], "relaxed_in": "r²SCAN", "starting_structure": "a calculated one from the Alexandria database"}, "ground_state": {"method": "r²SCAN", "program": "dft", "energy_above_hull_meV_per_atom": 1, "magnetic_order": "none"}, "notes_on_the_results": {"notes": ["The parameters are for atoms at rest. Velocities are for the γ ray of 73 keV. The splitting has the sign of eQVzz, for the ground level's tabulated quadrupole moment Q of +751 mb (Stone, IAEA, INDC(NDS)-0833, 2021).", "By Löwdin's projections in the DFT code, Ir's d orbitals hold 8.02 electrons, and dxy + dx²−y² − (dxz + dyz)/2 − dz² is +0.05, with z along the axis of Vzz. These counts move charge from anions to cations, so they compare only between sites with like neighbours, and to about 0.03 electron. A positive imbalance makes Vzz more positive, but uneven p orbitals, which aren't counted, often outweigh it.", "The isomer shift is against Ir metal, from the density at the nucleus by a straight line that is fitted to the measured shifts of 7 sites. So few sites make the known error itself unsure, and five of them are complex ions, which we calculated in salts of our own choice."]}, "run_times": {"this_property": ["r²SCAN single point with electric field gradients (16 atoms, 800 k-points): 2.4 min on 4 vCPUs (Intel Xeon).", "r²SCAN single point with electric field gradients on a coarser k-mesh as a check (16 atoms, 378 k-points): 99 s on 4 vCPUs (Intel Xeon).", "r²SCAN single point (16 atoms, 378 k-points): 40 s on 16 vCPUs (Intel Xeon).", "Together these used 27 vCPU-minutes."]}}